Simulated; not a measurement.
{"formula": "TaTeCl9", "space_group": "P-1", "property": "band gap under pressure", "method": {"name": "r²SCAN+rVV10, from cells of slightly less and more volume with the shape and atoms relaxed, at 0 K", "program": "dft", "known_error": "In our tests of r²SCAN on nine mostly stiff crystals without moments, the gap's dE/d ln V was on average 1.0 eV from the measured one and its dE/dP 7 meV per GPa, though a soft crystal's error per GPa can be many times that."}, "notes": ["Its molecules, chains or layers are only weakly bound to one another, so the modulus, and any slope per GPa, is rough.", "The slopes leave out spin–orbit coupling, which can change them.", "The remaining notes are on the crystal's structure and ground state.", "In a crystal of molecules, the gap in r²SCAN+rVV10 was typically 35 to 45% narrower than by G₀W₀ in our tests."], "caution": "Some of these results are doubtful; see the notes after them.", "structure": {"cell": {"a": 6.328, "b": 9.186, "c": 11.197, "alpha": 105.51, "beta": 106.86, "gamma": 91.18}, "sites": [["Ta", "2i", 0.1255, 0.2566, 0.2028], ["Te", "2i", 0.2986, 0.3258, 0.6662], ["Cl", "2i", 0.0177, 0.9636, 0.7781], ["Cl", "2i", 0.0542, 0.8041, 0.4373], ["Cl", "2i", 0.1068, 0.6091, 0.6712], ["Cl", "2i", 0.1449, 0.7541, 0.9873], ["Cl", "2i", 0.2558, 0.5086, 0.2022], ["Cl", "2i", 0.2811, 0.3608, 0.8757], ["Cl", "2i", 0.3772, 0.1465, 0.1061], ["Cl", "2i", 0.4066, 0.301, 0.4126], ["Cl", "2i", 0.4771, 0.1049, 0.6642]], "relaxed_in": "r²SCAN+rVV10", "starting_structure": "a calculated one from the Materials Project"}, "values": {"gap_slope_with_pressure_meV_per_GPa": -93.7, "gap_slope_with_log_volume_eV": 1.23, "least_direct_gap_slope_with_log_volume_eV": 0.99, "hydrostatic_bulk_modulus_GPa": 13.1}, "ground_state": {"method": "r²SCAN+rVV10", "program": "dft", "energy_above_hull_meV_per_atom": 0, "band_gap_eV": 2.85, "band_gap_with_spin_orbit_eV": 2.79, "magnetic_order": "none"}, "notes_on_the_results": {"notes": ["With 2% less and more volume (steps of 0.02 in ln V), and the shape and atoms relaxed, the pressure changes by +0.29 and −0.24 GPa, which is a bulk modulus of 13.1 GPa. Each 1% of volume changes a by 0.36%, b by 0.30% and c by 0.31%, and the angles too.", "The r²SCAN+rVV10 gap changes by −25 meV when squeezed and by +24 meV when stretched, so dE/d ln V is 1.23 eV and dE/dP is −93.7 meV per GPa.", "The least direct gap changes by −20 meV when squeezed and by +19 meV when stretched, so its dE/d ln V is 0.99 eV and its dE/dP is −75.2 meV per GPa.", "A slope of under 1 eV in the volume is within the method's error, so even its sign is unsure."]}, "run_times": {"this_property": ["r²SCAN+rVV10 relaxation in a fixed cell, 11 runs (22 atoms, 60 k-points): from 17 s (1 step) to 89 s (6 steps) on 16 vCPUs, summing to 9.4 min.", "r²SCAN+rVV10 single point with band energies, 3 runs (22 atoms, 16 k-points, bands at 83 k-points): 21 to 56 s each on 16 vCPUs (Intel Xeon), summing to 1.8 min.", "Together these used 3.0 vCPU-hours."]}}